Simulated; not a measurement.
{"formula": "Cs2TeBr6", "space_group": "Fm-3m", "property": "the gap and the moments in HISS, a hybrid with two range separations", "method": {"name": "a middle-range hybrid, starting from the crystal as relaxed in r²SCAN+rVV10", "program": "dft", "run_in": "HISS", "in_general": "HISS has exact exchange only at middle range (Lucero et al., 2012). Spin–orbit coupling and zero-point motion are left out. Allowing for those, in our tests it usually beat HSE06 in main-group semiconductors above 1.5 eV (tetrahedral ones mostly within 0.3), copper and silver halides, and wide-gap ionic crystals, though there it stays too narrow. Narrower gaps were too wide, and transition-metal oxides' by up to 3 eV. The DFT code gives the levels and the moments, and our own scripts find the band edges among them.", "caveats": ["The authors of HISS fitted its three parameters partly to the band gaps of a small set of solids, and this crystal may have been among them."]}, "notes": ["The DFT code calculated the crystal as relaxed in r²SCAN+rVV10, with no atom moved, in HISS, which has exact exchange only at middle range, on PBE: at most 36%, where two electrons are 0.8 Å apart, and none where they meet or are far apart."], "structure": {"cell": {"a": 10.866}, "sites": [["Cs", "8c", 0.25, 0.25, 0.25], ["Te", "4a", 0, 0, 0], ["Br", "24e", 0.2499, 0, 0]], "relaxed_in": "r²SCAN+rVV10", "starting_structure": "a measured one from the Crystallography Open Database"}, "values": {"band_gap_by_HISS_in_eV": 2.71, "excess_of_the_least_direct_gap_over_the_band_gap_by_HISS_in_eV": 0.3}, "notes_on_the_results": {"notes": ["Band gap (HISS): 2.71 eV, indirect, from W to L. The least direct gap is 3.02 eV, at L. r²SCAN+rVV10's own gap is 2.10 eV, and its least direct gap is 2.38 eV."]}, "run_times": {"this_calculation": ["HISS single point with band energies (9 atoms, 3×3×3 k-mesh, bands at 3 k-points): 27 s on 16 vCPUs (AMD EPYC)."]}}